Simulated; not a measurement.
{"formula": "Tm6Zn23", "space_group": "Fm-3m", "property": "relaxed structure and formation energy", "method": {"name": "r²SCAN", "program": "our DFT code", "known_error": "On compounds of trivalent lanthanides with 4f in the core in our tests, it missed measured volumes by 1.5% and five formation enthalpies by 0.1 eV per atom on average. Its competing phases and elements may have used any of our builds. Put on one zero, their energies agreed within 0.13 meV per atom in nine of ten, but about one magnetic run in fifty ended in another state."}, "notes": ["A learned potential took the relaxation's first steps, and DFT finished it. No distortion of lower symmetry was looked for, except any that an order of spins or orbitals brings, so the crystal may be unstable against one.", "The hull is built from a list of measured and predicted phases of these elements, in the same method. Most of those were relaxed by a learned potential and then loosely by DFT, which in a few left the potential's cell as it was.", "The states at the Fermi level are averaged over about 0.1 eV.", "A label such as Zn1 counts that element's sites, in the structure's order.", "The formation energy is relative to hcp Tm (taken without spin, though weak 5d moments would lower that metal by about 25 meV per atom in r²SCAN with 4f frozen) and hcp Zn.", "Our list of phases has no other structure of this formula, so none was compared.", "Tm is calculated as trivalent, with its 4f electrons held in the core, so their moment and levels are left out. Its PAW file is pslibrary's, regenerated with an added f projector that was set by agreement with VASP.", "Holding 4f in the core leaves false steps in formation energy from one lanthanide to the next. The energy above the hull mostly cancels these steps. A frozen 4f shell overstates the lanthanides' contraction."], "values": {"formation_energy_eV_per_atom": -0.351, "energy_above_hull_meV_per_atom": 13, "band_gap_eV": 0.0, "states_at_fermi_level_per_eV_per_atom": 0.29, "unenhanced_sommerfeld_coefficient_mJ_per_K2_per_mol_of_atoms": 0.68, "density_g_per_cm3": 8.69, "volume_Å3_per_atom": 16.58, "magnetic_order_without_4f_moments": "none", "dimensions_of_bonding": 3, "is_polar": false, "nearest_neighbours_Å": {"Zn–Zn": 2.54, "Tm–Zn": 3.04}, "neighbours": {"Tm": "12 Zn (8 at 3.04 and 4 at 3.16 Å) and 4 Tm at 3.61 Å", "Zn1": "8 Zn at 2.65 Å [cube]", "Zn2": "8 Zn (4 at 2.54 and 4 at 2.71 Å) and 4 Tm at 3.16 Å [icosahedron]", "Zn3": "10 Zn (7 at 2.65 to 2.71 and 3 at 3.06 Å) and 3 Tm at 3.04 Å", "Zn4": "9 Zn (3 at 2.54, 3 at 2.70 and 3 at 2.77 Å) and 3 Tm at 3.04 Å [icosahedron]"}, "lowest_mixture_of_other_formulas": [{"formula": "Tm3Zn11", "space_group": "Immm", "share_of_atoms": 0.932, "formation_energy_eV_per_atom": -0.371, "structure_is_by_analogy": true}, {"formula": "Tm2Zn17", "space_group": "R-3m", "share_of_atoms": 0.068, "formation_energy_eV_per_atom": -0.264, "structure_is_from": "the Materials Project"}], "energy_above_that_mixture_meV_per_atom": 13}, "structure": {"cell": {"a": 12.437}, "sites": [["Tm", "24e", 0.2946, 0, 0], ["Zn", "4a", 0, 0, 0], ["Zn", "24d", 0, 0.25, 0.25], ["Zn", "32f", 0.1229, 0.1229, 0.1229], ["Zn", "32f", 0.3288, 0.3288, 0.3288]], "relaxed_in": "r²SCAN", "before_relaxation": {"source": "a calculated one from the Materials Project", "space_group": "Fm-3m", "cell": {"a": 12.447}, "sites": [["Tm", "24e", 0.2943, 0, 0], ["Zn", "4a", 0, 0, 0], ["Zn", "24d", 0, 0.25, 0.25], ["Zn", "32f", 0.1226, 0.1226, 0.1226], ["Zn", "32f", 0.3286, 0.3286, 0.3286]]}}, "notes_on_the_results": {"notes": ["The relaxed crystal is itself among the listed phases, one from the Materials Project, and the Materials Project or the COD lists a sample in its space group.", "No lower state came from starting with parallel spins."]}, "run_times": {"relaxation_and_ground_state": ["The learned potential PET-OMat, first guess at the structure, which DFT may not use (29 atoms): 10 s on 4 vCPUs (AMD EPYC).", "Our DFT code, r²SCAN single point, 4 runs (29 atoms): from 17 s (4×4×4 k-mesh, light settings) to 32 s (4×4×4 k-mesh, spin-polarised, light settings) on 4 vCPUs (AMD EPYC), summing to 1.8 min.", "Our DFT code, r²SCAN single point (29 atoms, 6×6×6 k-mesh): 15 s on 16 vCPUs (AMD EPYC).", "Our DFT code, r²SCAN relaxation (29 atoms, 5×5×5 k-mesh, 6 steps): 10 s on 16 vCPUs (AMD EPYC).", "Our DFT code, r²SCAN single point with band energies (29 atoms, 5×5×5 k-mesh, bands at 32 k-points): 19 s on 16 vCPUs (AMD EPYC).", "Together these used 20 vCPU-minutes."]}}